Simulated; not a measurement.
{"film": "amorphous Ga–Zn oxide (Ga:Zn = 1:1)", "defect": "one added H", "series": "Added H atoms in amorphous Ga–Zn oxide (Ga:Zn = 1:1), from site to site", "method": "Plane-wave PAW DFT in our DFT code, at the one k-point (¼, ¼, ¼) and at the film's own fixed lattice. r²SCAN found the structures, with the middle of a smooth cutoff at 330 eV in the searches and then at 540 eV. HSE06, DD-PBE0 and HISS are single points at those structures, at 510 eV. DD-PBE0 has 1/ε∞ = 0.306 of exact exchange, by the film's calculated ε∞, and HISS is a double range-separated hybrid. An even number of electrons was relaxed without spin, and then tested for a lower magnetic state in r²SCAN, but in the hybrids only at saddles with a narrow gap. \"HSE06, relaxed\" is no single point, but has each structure converged again in HSE06. At each charge DFT relaxed starting structures about the site, and for a full shell that stayed there a learned potential proposed more. The lowest form at the site was taken, which needn't be the lowest in the cell. Where hops were searched, it then settled, step by step, into any lower minimum that it reaches with its electrons kept, either over less than 0.2 eV or, if that minimum is no hop away, by a way no higher than its lowest hop. Values are for the settled form unless they say otherwise. H was searched throughout one sphere, of radius 3.5 Å about an O, so its forms lie at different places. At +1 it's a hydroxyl. At −1 it was searched as H⁻ on metal, and separately as a hydroxyl beside two electrons that metals trap within 4.2 Å of the H, and a level takes the lower of those in each method unless it says otherwise. That second search mostly began by drawing two metals together as the O between them made way. It had no learned potential, hops or settling, so how fast its form arises is unknown, and charge 0 wasn't started from it. A formation energy has the Fermi level at the conduction edge, counts O from ½O₂ and H from ½H₂ at rest, and has Kumagai and Oba's correction for a charge's images. A level (q/q′) is the Fermi level at which those charges tie. Levels are counted from the same method's conduction edge in the perfect cell, with its atoms at rest, so a negative one is in the gap and a positive one in the band. That edge is at Γ, from a 2×2×2 mesh. Electrons that spread over more than a quarter of the atoms are the band's, and give no value. Atoms' shares and charges, lengths and harmonic wavenumbers are r²SCAN's. A free energy adds the ideal gas and three modes for each atom that comes or goes, and no other change in the film's vibrations or edges. To see whether the glass itself had relaxed, each full shell's form was undone, with any missing O put back in the best of up to 25 holes. A form one hop away wasn't, and may include such a gain. It's the end of one of the lowest few hops, and others may end lower. In, Ga and Zn count as bonded to O within 2.65, 2.35 and 2.5 Å, and to H within 2.45, 2.2 and 2.25. A bond to O is broken or made if it passes that by 0.15 Å on both sides. Coordinates are in Å from the O, the vacant site, the H or the middle of two H.", "film's_making": "The film is modelled by 8 cubic, periodic and stoichiometric cells of 162 atoms, with no surface and no hydrogen of their own. A learned potential cooled each from a melt, at 10 K/ps from 1,900 to 700 K, at no pressure. r²SCAN relaxed the cells to zero pressure, though a cube keeps a shear stress of about 1 GPa, and aged them: it put a vacancy (neutral, and +2) or a proton at each O, or a hydride beside each metal atom, relaxed, undid that and relaxed again, and kept any form that was over 0.04 eV lower with no O–O or metal–metal bond. A wider search can still find lower ones. A sputtered or ALD film isn't made so, and its structure may differ.", "known_errors": "At 34 sites r²SCAN's search was repeated with twice the effort and another seed. Of their 60 forms, 49 kept their energy within 0.05 eV. Seven came out lower, by up to 0.4 eV (about 30% of r²SCAN's gap), and four higher, by up to 0.75. Forms in five compositions were relaxed again in cells eight times as large, in r²SCAN at the lower cutoff and with no new search. Some bare vacancies then gave their electrons to the band, and fell by 0.4 to 1.5 eV (30% of r²SCAN's gap or more), so the small cell can hold forms that a film wouldn't. They were all three neutral ones whose filled level lay within 0.3 eV of the conduction edge, three of 13 from there to 0.7, and seven of nine at +1 within 0.6, but none of 13 deeper forms. With electrons kept at the defect, 39 levels moved by 0.05 eV (root mean square; 4% of that gap), and 81 formation energies by 0.06, but 20 others, in which more than five atoms move over 0.5 Å, by 0.18 (15%). At the same structures, 16 r²SCAN levels differed in VASP by 0.04 eV, and 40 formation energies by 0.07 (root mean squares; 3 and 5% of the gap). From each method's conduction edge, 29 levels lay on average 0.57 eV higher in r²SCAN than in the RPA with G₀W₀'s edge, and 0.40 higher in HSE06 (19 and 14% of G₀W₀'s gap). DD-PBE0's and HISS's differed from the RPA's by 2 and 5% of it (root mean squares), though their gaps are 17% wider. Those tests were made before the hydroxyl was searched at −1. With about twice the starts its energy stayed within 0.05 eV at 17 of 24 sites, fell at six, by up to 0.3 eV (about 25% of r²SCAN's gap), and rose at one, by 0.4. A site then also starts from the whole cell's other minima, which lowered about one in eight, by a median of 0.3 eV and up to 1.2. Others may be missed by as much. In cells eight times as large, 20 forms with two electrons trapped beside one H were relaxed again too. Five of the nine whose filled level lay over r²SCAN's conduction edge or within 0.3 eV of it gave them to the band, but none of 11 deeper ones. With their electrons kept, their levels moved by 0.05 eV (root mean square; 3% of r²SCAN's gap). With the hydroxyl, 13 r²SCAN levels differed in VASP by 0.02 eV (2% of the gap), and 11 lay on average 0.57 eV over the RPA's, HSE06's 0.36 over, DD-PBE0's 0.04 under and HISS's 0.06 over (19, 12, 1 and 2% of G₀W₀'s gap). The correction for images puts its whole charge at the H, which by a model of two point charges lowers its level by about 0.02 eV.", "lab_check": "We found no measured thermodynamic level or formation energy of this defect in an amorphous film, so those and their trends with composition are unchecked. r²SCAN and HSE06 make H a shallow donor in crystalline ZnO, In₂O₃ and β-Ga₂O₃, as H or muonium is observed to be, while DD-PBE0 and HISS put its (+1/−1) level 0.3 eV under β-Ga₂O₃'s conduction edge. In dense amorphous InGaZnO₄ each method makes the lowest H⁺ stabler than the lowest H⁻ up to the conduction edge, in all eight cells, and in HSE06 no neutral atom was stable at any of 58 sites, as measured carriers and muons imply. A hydroxyl beside two trapped electrons, which was searched after that check, is stabler than the cell's lowest H⁺ at the edge in one of them in DD-PBE0 and HISS, and in none in r²SCAN or HSE06. With no bar set, H⁻'s filled level there (at the 50 or so sites where it stood out from the valence band) was on average 27% shallower in HSE06 than a measured state that grows with H but may be OH's, and 3 to 6% deeper in HISS and DD-PBE0. Five of hydrogen's harmonic wavenumbers in crystalline ZnO and In₂O₃ were 5.3% from measured ones in r²SCAN (root mean square, with the stretches' anharmonicity taken out), which just misses our bar of 5%. HSE06's gap of amorphous InGaZnO₄ is 21% under measured ones, and DD-PBE0's and HISS's are 8 to 9% over.", "cell": {"atoms": "Ga36 Zn36 O90", "side_Å": 12.7, "film's_density_g/cm³": 5.17}, "site": "cell 5, site 79, an O that was chosen at random, apart from its cell's others", "cell's_gap_eV": {"r²SCAN": 1.92, "HSE06": 3.17, "DD-PBE0": 4.44, "HISS": 4.1, "HSE06, relaxed": 3.19}, "calculated_static_permittivity_in_the_correction": 10.8, "charges": [{"charge": "+1", "starting_structures": "54, of which 6 went to another place or bonding", "hydrogen_is": "a hydroxyl", "hydrogen": [{"nearest_O_Å": 0.978, "next_O_Å": 2.1, "between_those_O_Å": 3.05, "nearest_O's_metals": "Zn at 2.05 Å (4 O), Ga at 2.08 Å (5 O), Zn at 2.15 Å (4 O)", "Bader_charge_e": 0.59}], "from_the_chosen_site_Å": 2.67, "film's_change": {"furthest_move": "O by 0.56 Å", "move_over_0.5_Å": "1 O"}, "atoms_within_3.5_Å_xyz": "H 0.00 0.00 0.00; O -0.55 -0.63 -0.50; O 1.38 0.83 1.36; Zn 0.66 -0.88 -2.12; Ga -0.39 -2.24 0.82; Zn -2.32 0.59 -0.43; O 2.20 -0.22 -1.15; Ga 2.44 -0.58 0.68; O -1.84 1.45 1.22; O -1.06 -1.25 2.19; O 1.45 -2.30 0.48; Zn 1.19 2.68 0.61; Ga -1.53 0.44 2.71; O 1.36 2.55 -1.35", "H's_wavenumbers_cm⁻¹": [3513, 1004, 891], "formation_energy_eV": {"r²SCAN": -0.03, "HSE06": 0.25, "DD-PBE0": 0.78, "HISS": 0.65, "HSE06, relaxed": 0.27}, "of_which_the_images'_correction_in_r²SCAN_eV": 0.15, "a_lower_form_one_hop_away": {"hop": "the proton moves to another O", "barrier_in_r²SCAN_eV": 0.84, "formation_energy_eV": {"r²SCAN": -0.11, "HSE06": 0.17, "DD-PBE0": 0.68, "HISS": 0.53, "HSE06, relaxed": 0.19}}, "to_add_for_a_free_energy_eV": {"for its H, against 0.05 bar of H₂": {"250 °C": 0.58}}}, {"charge": "0", "searched_without": "any start from the hydroxyl beside trapped electrons, which with one electron may be a form too, and the lowest", "starting_structures": "2, of which 1 trapped their charge elsewhere in the film and 1 gave electrons to the conduction band", "no_form": "r²SCAN found none here, and the hybrids weren't tried."}, {"charge": "−1", "searched_as": "H⁻ on metal", "starting_structures": "45, of which 14 went to another place or bonding", "hydrogen_is": "H on metal", "hydrogen": [{"nearest_O_Å": 2.52, "its_metals": "Zn at 1.62 Å (3 O), Zn at 1.69 Å (3 O)", "Bader_charge_e": -0.4}], "from_the_chosen_site_Å": 2.47, "film's_change": {"furthest_move": "Zn by 1.64 Å", "move_over_0.5_Å": "2 Zn and 2 O", "bonds_broken": "1 Ga–O and 3 Zn–O", "bonds_made": "2 Zn–O"}, "atoms_within_3.5_Å_xyz": "H 0.00 0.00 0.00; Zn 0.27 1.09 1.16; Zn 0.81 -1.04 -1.06; O -2.49 -0.38 0.13; O -0.09 1.69 -1.97; O 1.91 0.12 1.97; O 0.13 -2.80 -0.61; O -0.55 -1.39 2.45; O 2.72 -0.67 -0.96; O 0.89 2.81 0.44; O 0.25 -0.97 -2.97; Ga -2.31 -1.15 1.82; Ga -1.95 1.78 -1.82; O -0.55 2.03 2.70; Ga 1.08 -1.03 3.15", "H's_wavenumbers_cm⁻¹": [1734, 870, 637], "highest_filled_Kohn–Sham_level_with_over_8%_on_H,_where_near_or_over_the_valence_edge_eV": {"r²SCAN": -1.61, "HSE06": -2.74, "DD-PBE0": -3.97, "HISS": -3.59, "HSE06, relaxed": -2.78}, "formation_energy_eV": {"r²SCAN": 0.55, "HSE06": 0.34, "DD-PBE0": -0.18, "HISS": -0.08, "HSE06, relaxed": 0.31}, "of_which_the_images'_correction_in_r²SCAN_eV": 0.09, "to_add_for_a_free_energy_eV": {"for its H, against 0.05 bar of H₂": {"100 °C": 0.32}}}, {"charge": "−1", "searched_as": "a hydroxyl beside two trapped electrons", "starting_structures": "81, of which 10 gave electrons to the conduction band, 18 went to another place or bonding and 3 trapped their charge elsewhere in the film", "hydrogen_is": "a hydroxyl", "hydrogen": [{"nearest_O_Å": 0.986, "next_O_Å": 1.61, "between_those_O_Å": 2.56, "nearest_O's_metals": "Zn at 1.88 Å (4 O), Zn at 1.98 Å (4 O)", "Bader_charge_e": 0.6}], "trapped_electrons": {"in_a_bond_whose_level_is_mixed_with_r²SCAN's_highest_valence_state,_or_lies_under_it": "Ga with 3 O (and gains 0.70 e), Ga with 3 O (and gains 0.53 e)", "closest_of_those_metals": "Ga–Ga at 2.59 Å, against 3.31 in the perfect film"}, "from_the_chosen_site_Å": 2.84, "film's_change": {"furthest_move": "O by 2.64 Å", "move_over_0.5_Å": "3 O, 3 Zn and 1 Ga", "bonds_broken": "4 Ga–O and 3 Zn–O", "bonds_made": "2 Ga–O and 4 Zn–O"}, "atoms_within_3.5_Å_xyz": "H 0.00 0.00 0.00; O 0.93 0.26 0.19; O -1.60 -0.05 0.17; Zn 0.53 1.90 1.01; Zn 1.85 -0.81 -1.21; Ga -1.36 -0.79 1.88; O 1.11 -2.52 -0.71; O 0.83 2.04 -1.96; O 0.37 -0.95 2.77; Ga -1.04 2.14 -1.82; Ga -2.67 -0.70 -1.18; Ga -0.67 -2.94 -0.60; O -1.43 2.76 -0.12; O -1.23 -2.61 1.14; O -1.64 -2.04 -1.89; Zn -2.81 1.53 0.69; O -2.26 0.79 -2.32; O 1.27 -0.64 -3.06; O -2.17 0.93 2.41", "H's_wavenumbers_cm⁻¹": [3237, 1193, 853], "trapped_electrons'_Kohn–Sham_level_eV": {"HSE06": -2.64, "DD-PBE0": -3.8, "HISS": -3.37, "HSE06, relaxed": -2.65}, "formation_energy_eV": {"r²SCAN": 1.03, "HSE06": 0.73, "DD-PBE0": 0.21, "HISS": 0.38, "HSE06, relaxed": 0.71}, "of_which_the_images'_correction_in_r²SCAN_eV": 0.04, "relaxed_at_+1,_in_r²SCAN_at_the_lower_cutoff": {"over_the_form_given_at_+1_eV": 2.28, "film's_furthest_atom_from_its_first_place_Å": 1.88}}], "level_(+1/−1)_from_the_conduction_edge_eV": {"r²SCAN": 0.29, "HSE06": 0.04, "DD-PBE0": -0.48, "HISS": -0.36, "HSE06, relaxed": 0.02}, "that_level_with_each_form_at_−1_eV": {"searched as H⁻ on metal": {"r²SCAN": 0.29, "HSE06": 0.04, "DD-PBE0": -0.48, "HISS": -0.36, "HSE06, relaxed": 0.02}, "searched as a hydroxyl beside two trapped electrons": {"r²SCAN": 0.53, "HSE06": 0.24, "DD-PBE0": -0.29, "HISS": -0.13, "HSE06, relaxed": 0.22}}, "that_level_with_the_lower_forms_one_hop_away_eV": {"r²SCAN": 0.33, "HSE06": 0.08, "DD-PBE0": -0.43, "HISS": -0.3, "HSE06, relaxed": 0.06}, "stable_charge_at_the_conduction_edge,_before_any_hop": {"r²SCAN": "+1", "HSE06": "+1", "DD-PBE0": "−1", "HISS": "−1", "HSE06, relaxed": "+1"}, "those_methods_agree_on_it": false, "notes": ["In the first form at −1, the film doesn't go back once the defect is undone, but in r²SCAN stays 0.29 eV over where it began.", "In the second form at −1, the film doesn't go back once the defect is undone, but in r²SCAN stays 0.60 eV over where it began."], "note_on_the_runs": "A run of rough relaxations has up to four, with the time of all and the steps of the longest.", "run_times": ["rough r²SCAN relaxations of a search, in our DFT code, 54 runs (162 to 163 atoms): 54 to 1,961 s each on 4 vCPUs (AMD EPYC, Intel Xeon).", "relaxations with a learned potential, and not DFT, 2 runs (163 atoms): 3 to 6 s each on one shared H100.", "r²SCAN relaxation and single point, in our DFT code, 6 runs (162 to 163 atoms): 140 to 384 s each on 8 vCPUs (AMD EPYC, Intel Xeon).", "single points in HSE06, DD-PBE0, HISS, with the search for lower states, in our DFT code, 4 runs (162 to 163 atoms): 38 to 45 s each on one H100.", "HSE06 relaxation and single point, in our DFT code, 4 runs (162 to 163 atoms): 22 to 26 s each on one H100.", "r²SCAN force constants by finite differences, in our DFT code, 3 runs (163 atoms): 199 to 416 s each on 8 vCPUs (AMD EPYC).", "the molecule H₂ in each method, in our DFT code (2 atoms): 50 s on one H200.", "single points in r²SCAN, HSE06, DD-PBE0, HISS, with the search for lower states, in our DFT code (162 atoms): 117 s on one H100.", "single points in HSE06, with the search for lower states, in our DFT code (162 atoms): 39 s on one H100."]}